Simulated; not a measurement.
{"title": "HF breaking the Si–Si dimer bond of (*Si)₂(*SiH)Si(NH₂), on Si(100)-(2×1), with one H on each dimer atom", "sort": "cleavage of a dimer bond", "process": "chemical etching, by neutral molecules or atoms in a vacuum, with no ions, light or solvent", "equation": "(*Si)₂(*SiH)Si(NH₂) + HF(g) → (*Si)₂SiF(NH₂) + *SiH₂", "notation": "A star marks an atom that is bound to the rest of the solid, a dot a dangling bond, and (g) one molecule or atom in the gas.", "surface": "Si(100)-(2×1), with one H on each dimer atom. On the reacting Si atom, NH₂ took the place of H.", "molecules": ["HF, hydrogen fluoride"], "series": [{"series": "A molecule breaks one of a surface atom's bonds (the proton's relay: none; the surface: Si(100)-(2×1), with one H on each dimer atom; the site: 1; the bond: to *SiH (a dimer bond); the atom's end groups: (NH₂); the atom's bonds to the solid: 3)", "what_changes": "the etchant", "here": "HF"}, {"series": "A molecule breaks one of a surface atom's bonds (the etchant: HF; the proton's relay: none; the surface: Si(100)-(2×1), with one H on each dimer atom; the site: 1; the bond: to *SiH (a dimer bond); the atom's bonds to the solid: 3)", "what_changes": "the atom's end groups", "here": "(NH₂)"}, {"series": "A molecule breaks one of a surface atom's bonds (the etchant: HF; the proton's relay: none; the atom's end groups: (NH₂); the atom's bonds to the solid: 3; the kind of bond: one to the solid)", "what_changes": "the surface and its site, and where an atom has unlike bonds the one that breaks", "here": "Si(100)-(2×1), with one H on each dimer atom; site 1; (*Si)₂(*SiH)Si(NH₂); bond to *SiH (a dimer bond)"}], "method": {"slab": "The slab was cut from the bulk crystal, with 7 atomic layers and an H-capped back. The lowest 2 layers and their H are held. For this record DFT relaxed all but the 32 held atoms of the slab's 82 (Si₅₆NH₂₅), in a periodic cell of 10.87 by 10.87 Å at 90° (1.18 nm²) that is 25 Å high. The cell's sides and the held atoms' places were set beforehand, with our DFT code, another plane-wave PAW code.", "dft": "Plane-wave PAW DFT in VASP 6.6.1, with a cutoff of 500 eV, a 2×2 mesh of k-points shifted from Γ by 0.5 and 0.5 of a step, Gaussian smearing of 0.01 eV and a dipole correction. Each gas is one molecule in a box, at the same cutoff. The PAW datasets are VASP's F_GW_new, H_GW, N_GW_new and Si, whose projectors are applied in real space on slabs. Structures were converged on r²SCAN+rVV10's own forces, to 0.03 eV/Å unless a doubt says otherwise, by our optimiser, in which a learned potential only chooses the next point. A few later relaxations took BFGS steps instead. Each energy is then a single point from a fresh start, with its total moment held at a whole number. Where a closed shell on a slab had orbitals that polarise easily, or a narrow gap, a start with opposed moments was tried too, and a triplet if that won, if the gap was narrow or, in r²SCAN+rVV10, if one atom had filled and empty levels close together. A molecule with a small gap was tried at other total moments. Other methods began from r²SCAN+rVV10's moments, and on a slab kept an open shell's total. The lowest state is given, and that search can miss a lower one. The values in HSE06-D3(BJ), rev-vdW-DF2 and RPBE are such single points on r²SCAN+rVV10's structures, and not those methods' own minima or saddles. RPBE has no dispersion term, so can put a state that dispersion binds, as it does a large adsorbed molecule, far too high. The values on a finer k-mesh are single points on the same structures. Short launches in RPBE start each run, seed its spins, and print the charges of r²SCAN+rVV10's orbitals, which they then hold still. Their energies and forces, of which VASP can warn, aren't used. HSE06's exact exchange is on VASP's coarser grid (PRECFOCK = Fast), which by an estimate puts about 1% of such cases off by 0.02 to 0.05 eV, or over 10% of a small value.", "search": "Paths were searched with the potential PET-MAD (PET-MAD-S 1.6, learned from r²SCAN without spin), with D3(BJ) added. From 1 choice of reacting atoms it relaxed 96 poses with the bonds half made, tried to climb from 2 of them to saddles, and drove the bonds from 10 other starts, and found 8 paths, repeats included. 3 of the lowest paths were then tried in DFT. The record gives one that runs downhill from the gas if there is one, and otherwise the lowest, preferring those without side reactions. Each saddle has a negative curvature in DFT, and was followed down on both sides. A lower path, or another reaction altogether, may exist. Any barrier between the gas and the path's start wasn't searched for in DFT. Beside those counts, a second search from 22 new starts, with another learned potential, offered DFT two further paths. The path that is given came from it. The lowest product was also sought by a second search, from new starts. Adsorbed forms were then sought again, by 114 relaxations on PET-MAD, this time also keeping those in which a proton passes to a base. Some began on the nearby NH₂ groups, which was only tried for hydrogen halides. DFT relaxed none of the new forms. DFT also relaxed an adsorbed form that was built from a like step's. That gave the adsorbed complex.", "clusters": "A value “on a cluster” is the slab's in HSE06-D3(BJ), plus the named method's less HSE06-D3(BJ)'s on H16FNSi9, which is cut from each structure around the reacting atoms, with H on its 12 cut bonds. A gas is its own cluster. Those runs are PySCF's, all-electron and scalar-relativistic (X2C), with density fitting and no counterpoise correction. The functionals are in x2c-TZVPPall with added diffuse functions, and the VV10 and rVV10 terms are evaluated on densities that were converged without them. Whatever the cluster leaves out, such as most of a molecule's binding by dispersion, stays the hybrid's. As a test of the cut, the change from r²SCAN+rVV10 to HSE06-D3(BJ) in the reaction energy differs by 0.02 eV between cluster and slab, or 1% of that value. In six steps of deposition, ωB97M-V's values on a cluster lay a mean 0.07 eV (6%) from its values on the whole slab in our DFT code, mostly binding more, and 0.19 eV (25%) for one adsorption.", "zero_point_terms": "They are harmonic, from the vibrations of 12 atoms at and around the reacting bonds, with all the others held. DFT's are from central differences of 0.03 Å, which soften the turning of an X–H, so that a free H₂'s or HF's reads up to about 200i cm⁻¹. "}, "known_errors": ["Where 17 saddles from the same search were set against experiments, mostly for small molecules on silicon and metals, r²SCAN+rVV10's energy from the gas was off by 0.38 eV on average (70% of their mean size), and too low in 16. Against seven measured activation energies of eliminations from silanes, halodisilanes and germanes in the gas, r²SCAN+rVV10 with zero-point terms was off by 0.18 eV on average (8%), and missed our mark on the changes between like reactions (0.28 eV off, or about 100% of their mean size). On those molecules ωB97M-V (7%) and CCSD(T) (5%) met our marks. The highest step of one atom's removal didn't predict the measured activation energies of eight whole etches of Si and SiO₂, and missed our mark. Three of those, all by halogens or their atoms, had a stage for which no path to a stable product was found, and the other five were off by 0.8 eV on average (about 80%). These checks, and any counts of repeated searches, are from calculations in our DFT code, another code. The quickest 26 of 28 steps that were searched afresh in both codes had the same sort of outcome, though in one a search found only a part of the path. Their r²SCAN+rVV10 barriers and other energies differed by a mean 0.018 eV (under 2%), and by at most 0.05 eV but for two reaction energies (0.13 and 0.28 eV), whose searches probably found different products. The other 2 weren't compared.", "In a random 44 steps with a whole barrier, a harder search from another seed moved that by a mean 0.04 eV (3%), and lowered no highest saddle by over 0.05 eV, but in two it found only a barrier 0.3 or 0.5 eV (5 or 48%) higher. Of eight with a partial or stray path, it lowered one by 1.05 eV (75% of those barriers' mean). Of 11 with no barrier, it gave a saddle in one. ", "Energies are electronic ones, extrapolated to no smearing, with no zero-point, thermal or entropy terms and no spin–orbit coupling. They hold for this slab and coverage, and the slab's size wasn't varied for this case.", "A lower adsorbed form may still lie nearby. "], "doubts": ["This is the flat monohydride, whereas a wafer that was last cleaned in HF is rougher and richer in H."], "reacting_bonds": {"mechanism_searched": "The reacting Si atom gains F, and the Si atom from which it parts gains H.", "site_and_mechanism": "directly", "bonds_to_form": ["Si49–F83", "Si52–H84"], "bonds_to_break": ["F83–H84", "Si49–Si52"]}, "outcome": "One saddle was found on the path.", "values": [{"quantity": "barrier"}, {"quantity": "saddle's energy from the gas"}, {"quantity": "reverse barrier"}, {"quantity": "adsorption energy", "definition": "The energy of the adsorbed complex less that of the reactants apart. It's negative where the gas binds, before it reacts. Only places near the reacting sites were searched.", "eV": {"r²SCAN+rVV10": -0.65, "HSE06-D3(BJ)": -0.58, "rev-vdW-DF2": -0.62, "RPBE": -0.28, "ωB97M-V on a cluster": null, "r²SCAN+rVV10 on a finer k-mesh": -0.65}, "agreement": "The slab's 3 methods with dispersion agree on the sign, and span 0.07 eV, or 11% of r²SCAN+rVV10's value. RPBE, without dispersion, has the same sign as r²SCAN+rVV10.", "zero_point_term_to_add_eV": {"r²SCAN+rVV10": 0.1}}, {"quantity": "reaction energy", "definition": "The energy of the path's end less that of the reactants apart. It's negative where the step releases energy. The product is the minimum in which this path ends, and may not be the lowest.", "eV": {"r²SCAN+rVV10": -1.53, "HSE06-D3(BJ)": -1.35, "rev-vdW-DF2": -1.37, "RPBE": -0.86, "ωB97M-V on a cluster": -1.61, "r²SCAN+rVV10 on a finer k-mesh": -1.53}, "agreement": "The slab's 3 methods with dispersion agree on the sign, and span 0.18 eV, or 12% of r²SCAN+rVV10's value. RPBE, without dispersion, has the same sign as r²SCAN+rVV10.", "zero_point_term_to_add_eV": {"r²SCAN+rVV10": 0.05}}], "notes": ["A separate search over sites and conformers found no product of this equation alone that lies more than 0.05 eV below this path's.", "ωB97M-V on a cluster gave no energy for the adsorbed complex. That calculation wasn't run."], "states": {"about": "All of these are r²SCAN+rVV10's, unless a key names another method. An atom's number is its place in the cell, and a bonded neighbour is any atom within about 1.3 times the sum of the covalent radii, which at a saddle can be a mere contact. Energies count from the surface before the step, with any arriving gas far away. An imaginary wavenumber is from DFT's curvature along a direction that the optimiser's model gave, so its size is roughly a lower limit. Stiff vibrations are the harmonic ones above 1300 cm⁻¹, of the atoms around the reacting bonds alone. A slab's gap and edges are those of the whole thin slab at its k-points, surface states and underside included, so they aren't the material's own. Those points omit Γ, so they can overstate even the slab's gap, and serve only to compare states. Where a molecule has no bound empty level, its LUMO is a state of its box. The dipole is the whole cell's, and is positive where its positive end is on top. Bader's charges are left out where their basins were doubtful, and on a slab with covalent bonds between like atoms, where their signs can mislead. Hirshfeld's are on another scale, and are usually several times smaller. ", "in_order": [{"state": "the surface before the step", "is": "a minimum", "lengths_Å": {"Si49–Si52": 2.43}, "stiff_vibrations_per_cm": [1560, 2141, 3516, 3604], "bonded_neighbours_Å": {"Si49": "N80 1.73, Si41 2.35, Si48 2.35, Si52 2.43", "Si52": "H75 1.50, Si44 2.35, Si43 2.35, Si49 2.43"}, "hirshfeld_charges_e": {"Si49": 0.15, "Si52": 0.05}, "gap_eV": {"r²SCAN+rVV10": 1.67, "HSE06-D3(BJ)": 2.1}, "band_edges_from_the_vacuum_eV": {"r²SCAN+rVV10": {"highest_filled": -4.96, "lowest_empty": -3.28}, "HSE06-D3(BJ)": {"highest_filled": -5.23, "lowest_empty": -3.12}}, "dipole_e_Å": 0.23}, {"state": "the arriving gas", "is": "a molecule of HF", "lengths_Å": {"F83–H84": 0.92}, "stiff_vibrations_per_cm": [4055], "bonded_neighbours_Å": {"F83": "H84 0.92", "H84": "F83 0.92"}, "hirshfeld_charges_e": {"F83": -0.22, "H84": 0.22}, "homo_lumo_gap_eV": {"r²SCAN+rVV10": 9.72, "HSE06-D3(BJ)": 10.73}}, {"state": "the adsorbed complex", "is": "a minimum off the path, the lowest that was found with the gas whole, which may lie at another site", "energy_eV": -0.65, "lengths_Å": {"F83–H84": 0.99, "H84–N80": 1.58, "H84–Si49": 2.65}, "stiff_vibrations_per_cm": [1565, 2136, 2730, 3465, 3543], "bonded_neighbours_Å": {"Si49": "N80 1.79, Si41 2.35, Si48 2.35, Si52 2.41", "N80": "H82 1.02, H81 1.02, Si49 1.79", "F83": "H84 0.99", "H84": "F83 0.99"}, "hirshfeld_charges_e": {"Si49": 0.15, "N80": -0.23, "F83": -0.23, "H84": 0.1}, "gap_eV": {"r²SCAN+rVV10": 1.66, "HSE06-D3(BJ)": 2.09}, "dipole_e_Å": 0.23}, {"state": "the path's start", "is": "a minimum", "energy_eV": -0.27, "lengths_Å": {"Si49–F83": 3.5, "Si52–H84": 2.62, "F83–H84": 0.93, "Si49–Si52": 2.44}}, {"state": "the saddle", "is": "a saddle", "energy_eV": 1.04, "lengths_Å": {"Si49–F83": 2.11, "Si52–H84": 1.83, "F83–H84": 1.14, "Si49–Si52": 3.06}, "angles_deg": {"H84–F83–Si49": 69, "Si52–Si49–F83": 67, "F83–H84–Si52": 170, "Si49–Si52–H84": 39}, "imaginary_wavenumber_per_cm": 779, "stiff_vibrations_per_cm": [1563, 2113, 3548, 3647], "bonded_neighbours_Å": {"Si49": "N80 1.70, F83 2.11, Si41 2.35, Si48 2.37", "Si52": "H75 1.50, H84 1.83, Si43 2.34, Si44 2.35", "F83": "H84 1.14, Si49 2.11", "H84": "F83 1.14, Si52 1.83"}, "hirshfeld_charges_e": {"Si49": 0.24, "Si52": 0.05, "F83": -0.17, "H84": 0.04}, "gap_eV": {"r²SCAN+rVV10": 1.72, "HSE06-D3(BJ)": 2.15}, "dipole_e_Å": 0.08}, {"state": "the path's end", "is": "a minimum", "energy_eV": -1.53, "lengths_Å": {"Si49–F83": 1.62, "Si52–H84": 1.48, "F83–H84": 2.38, "Si49–Si52": 4.18}, "stiff_vibrations_per_cm": [1564, 2154, 2233, 3528, 3619], "bonded_neighbours_Å": {"Si49": "F83 1.62, N80 1.70, Si48 2.34, Si41 2.34", "Si52": "H84 1.48, H75 1.49, Si44 2.35, Si43 2.35", "F83": "Si49 1.62", "H84": "Si52 1.48"}, "hirshfeld_charges_e": {"Si49": 0.28, "Si52": 0.13, "F83": -0.18, "H84": -0.07}, "gap_eV": {"r²SCAN+rVV10": 1.72, "HSE06-D3(BJ)": 2.16}, "dipole_e_Å": 0.12}]}, "structures": {"about": "Positions in Å of the reacting groups and the atoms that hold them, with the vacuum along +z. The minima and saddles are r²SCAN+rVV10's. The slab is periodic in its plane, so two bonded atoms may be printed a cell apart.", "the path's start": "Si41 4.15 6.72 13.73; Si43 4.00 1.42 13.72; Si44 6.72 4.15 13.72; Si48 1.43 4.00 13.70; Si49 3.17 4.96 14.96; Si52 4.90 3.25 14.90; H75 5.28 2.88 16.31; N80 2.60 5.45 16.51; F83 5.46 5.18 17.59; H84 5.42 4.32 17.23", "the saddle": "Si41 4.16 6.76 13.73; Si43 4.00 1.42 13.71; Si44 6.72 4.13 13.74; Si48 1.45 3.99 13.70; Si49 2.93 5.26 15.06; Si52 5.06 3.06 15.00; H75 5.67 2.39 16.20; N80 1.83 5.83 16.23; F83 4.35 5.45 16.60; H84 4.51 4.48 16.02", "the path's end": "Si41 4.13 6.77 13.71; Si43 4.03 1.40 13.75; Si44 6.76 4.12 13.75; Si48 1.38 4.02 13.71; Si49 2.72 5.43 15.01; Si52 5.68 2.47 15.04; H75 6.73 1.42 15.16; N80 1.73 6.42 15.97; F83 3.67 4.49 15.92; H84 5.31 2.84 16.42"}, "run_times": ["relaxations with the learned potential PET-MAD and D3(BJ) (82 atoms): 76 s on 8 vCPUs (AMD EPYC).", "search for the step's paths with the learned potential PET-MAD and D3(BJ) (84 atoms): 1,178 s on 16 vCPUs (Intel Xeon).", "starts for a second search with the learned potential PET-MAD and D3(BJ) (84 atoms): 185 s on 8 vCPUs (AMD EPYC).", "searches for saddles and their ends with a learned potential, and not DFT (84 atoms): 24 s on one shared H100.", "single points on a second search's paths with the learned potential PET-MAD and D3(BJ) (84 atoms): 62 s on 4 vCPUs (AMD EPYC).", "search for the lowest product with the learned potential PET-MAD and D3(BJ) (84 atoms): 271 s on 16 vCPUs (AMD EPYC).", "first guesses at the step's saddles with the learned potential PET-MAD and D3(BJ) (84 atoms): 181 s on 16 vCPUs (AMD EPYC).", "relaxations with a learned potential, and not DFT (84 atoms): 23 s on one shared H100.", "checks of the proposed structures with the learned potential PET-MAD and D3(BJ) (84 atoms): 20 s on 8 vCPUs (AMD EPYC).", "search for adsorbed complexes with the learned potential PET-MAD and D3(BJ) (84 atoms): 275 s on 16 vCPUs (Intel Xeon).", "single points of a molecule or a capped cluster in HSE06-D3(BJ), ωB97M-V, r²SCAN+rVV10, in a triple-zeta basis, in PySCF, 3 runs (25 to 27 atoms): 155 to 229 s each on 16 vCPUs (AMD EPYC).", "single points of a molecule or a capped cluster in HSE06-D3(BJ), ωB97M-V, r²SCAN+rVV10, in a triple-zeta basis, in PySCF (2 atoms): 10 s on 8 vCPUs (AMD EPYC)."]}